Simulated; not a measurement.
{"formula": "Y2Cu3Ga4Al", "space_group": "P-4m2", "property": "surface energy and work function", "of": {"face": "(1 0 0)", "terminations": ["YCu2Ga2, with YCuGa2Al at 2.02 Å beneath it as cut", "YCuGa2Al, with YCu2Ga2 at 2.02 Å beneath it as cut"]}, "method": {"name": "r²SCAN on a slab", "program": "dft", "known_error": "In our r²SCAN tests, work functions were 0.2 eV too low on average and up to 0.7 (37 faces of 16 crystals), and five elements' mean surface energies within 21% of measurement; compounds' are untested."}, "notes": ["The surface stress is rough: in our test on one face of a metal, it went from 0.8 to 1.9 N/m with the mesh and the thickness.", "The cut breaks 14.1 Y–Ga (3.09 to 3.26 Å), 11.8 Y–Cu (3.09 to 3.36 Å), 7.1 Cu–Ga (2.45 to 2.53 Å), 4.7 Cu–Al (2.86 Å), 4.7 Ga–Ga (2.86 Å), 2.4 Ga–Al (2.53 Å) and 2.4 Y–Al (3.36 Å) bonds per nm², for the two new faces together.", "The slab's two sides differ, so its energy and stress are their means, and any pair of numbers is in the order of the terminations.", "The slab is bare and stoichiometric. A learned potential (PET-OMat) chose its cut and starting positions, from which r²SCAN relaxed it, with its middle held. A reconstruction may have been missed, and no other thickness was tried."], "structure": {"cell": {"a": 4.045, "c": 10.488}, "sites": [["Y", "2g", 0, 0.5, 0.256], ["Cu", "1a", 0, 0, 0], ["Cu", "2g", 0, 0.5, 0.6316], ["Ga", "1c", 0.5, 0.5, 0.5], ["Ga", "1d", 0, 0, 0.5], ["Ga", "2g", 0, 0.5, 0.8553], ["Al", "1b", 0.5, 0.5, 0]], "relaxed_in": "r²SCAN", "starting_structure": "a calculated one from the Alexandria database", "slab": {"atoms": 30, "thickness_A": 12.1, "surface_cell": {"a": 4.05, "b": 10.49, "gamma": 90.0}}}, "values": {"mean_surface_energy_J_per_m2": 1.48, "work_function_eV": [4.14, 4.32], "mean_tensile_surface_stress_averaged_over_directions_N_per_m": 1.6, "outer_atoms_move_out_from_slab_middle_A": [{"Y": -0.16, "Cu": {"least": -0.33, "greatest": 0.1}, "Ga": 0.17}, {"Y": -0.11, "Cu": 0.03, "Ga": {"least": -0.06, "greatest": 0.15}, "Al": 0.1}]}, "ground_state": {"method": "r²SCAN", "program": "dft", "energy_above_hull_meV_per_atom": 16, "magnetic_order": "none"}, "run_times": {"this_property": ["The learned potential PET-OMat, first guess at the structure, which DFT may not use (10 atoms): 12 s on 4 vCPUs (AMD EPYC).", "The learned potential PET-OMat, screening and relaxations of candidate slabs, 3 runs (at most 112 atoms): from 21 s (1 face) to 2.9 min (13 faces) on 16 vCPUs (Intel Xeon), summing to 3.5 min.", "r²SCAN relaxation in a fixed cell, 3 runs (cell with vacuum): from 14 s (10 atoms, 81 k-points, 4 steps) to 2.1 min (50 atoms, 28 k-points, 5 steps) on 16 vCPUs, summing to 2.7 min.", "r²SCAN single point, 5 runs: from 8 s (10 atoms, 1,372 k-points) to 64 s (50 atoms, 50 k-points, cell with vacuum) on 16 vCPUs (AMD EPYC), summing to 2.4 min.", "r²SCAN single point (10 atoms, 196 k-points, cell with vacuum): 29 s on 4 vCPUs (AMD EPYC).", "Together these used 2.4 vCPU-hours.", "These runs were for 3 cuts of its faces together."]}}